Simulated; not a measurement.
{"formula": "YIn(AsO4)2", "space_group": "I-4m2", "property": "Pockels effect", "method": {"name": "r²SCAN perturbation theory for χ⁽²⁾, the Raman tensors, the Born charges and the vibrations at Γ, in a clamped cell at 0 K and at low optical frequency", "program": "The DFT code, with our own scripts for combining those by Veithen, Gonze and Ghosez's formula", "known_error": "In our tests on ten bulk crystals with gaps over 1.5 eV in r²SCAN, a main entry was typically 16% from the measured one and 0.6 to 1.3 times it, but three or four times off against films of AlN and GaN, and other entries were rougher."}, "notes": ["r is in Voigt's notation, with x, y and z along a, b and c. Symmetry gives the entries that aren't listed, and all change sign in the inverted crystal.", "Each largest value is over all polarisations of the light and directions of the field. The field's sense, which isn't given, is the one that makes r positive, and its parts' signs follow that.", "A field E changes the refractive index n by −n³rE/2.", "A direction in square brackets is a lattice vector's.", "The remaining notes are on the crystal's structure and ground state.", "The gap in r²SCAN is typically 20 to 30% too narrow, by our tests."], "values": {"largest_r_pm_per_V": 0.34, "largest_n3r_pm_per_V": 2.24, "largest_n3r_over_the_permittivity_along_the_field_pm_per_V": 0.23, "of_the_largest_r": {"light_polarised": "at θ = 59° from z and φ = 0° from x", "field": "at θ = 46° from z and φ = 180° from x", "electrons_part_pm_per_V": 0.0, "ions_part_pm_per_V": 0.34, "clamped_permittivity_along_the_field": 10.3, "vibrations_that_give_most": [{"frequency_cm-1": 187, "part_pm_per_V": -0.46, "kinetic_energy": "38% on O, 24% on As, 23% on In and 15% on Y"}, {"frequency_cm-1": 144, "part_pm_per_V": 0.43, "kinetic_energy": "74% on O and 21% on In"}, {"frequency_cm-1": 248, "part_pm_per_V": 0.26, "kinetic_energy": "46% on Y, 30% on O and 19% on As"}]}, "of_the_largest_n3r_over_the_permittivity": {"light_polarised": "along [101]", "field": "at θ = 65° from z and φ = 180° from x", "refractive_index": 1.89, "r_pm_per_V": 0.33, "electrons_part_pm_per_V": -0.04, "ions_part_pm_per_V": 0.37, "clamped_permittivity_along_the_field": 9.79, "vibrations_that_give_most": [{"frequency_cm-1": 187, "part_pm_per_V": -0.65, "kinetic_energy": "38% on O, 24% on As, 23% on In and 15% on Y"}, {"frequency_cm-1": 144, "part_pm_per_V": 0.61, "kinetic_energy": "74% on O and 21% on In"}]}, "r_pm_per_V": {"r13": 0.32, "r51": -0.28}, "electrons_parts_pm_per_V": {"r13": 0.08, "r51": 0.07}, "ions_parts_pm_per_V": {"r13": 0.24, "r51": -0.35}, "refractive_indices_for_light_polarised": {"across c": 1.837, "along c": 1.964}}, "structure": {"cell": {"a": 6.975, "c": 6.228}, "sites": [["Y", "2a", 0, 0, 0], ["In", "2c", 0, 0.5, 0.25], ["As", "2b", 0, 0, 0.5], ["As", "2d", 0, 0.5, 0.75], ["O", "8i", 0.1842, 0, 0.6769], ["O", "8i", 0.3198, 0, 0.0698]], "relaxed_in": "r²SCAN", "starting_structure": "a calculated one, made by putting other elements into a structure from the Materials Project or the Crystallography Open Database and relaxing it with the learned potential PET-OMat"}, "ground_state": {"method": "r²SCAN", "program": "dft", "energy_above_hull_meV_per_atom": 27, "magnetic_order": "none"}, "notes_on_the_results": {"notes": ["The electrons' response keeps r²SCAN's own gap, which is about 3.3 eV on its k-mesh, though a mesh can miss the band edges. The cell is clamped, as above its acoustic resonances, so the part that a piezoelectric strain adds is left out.", "The product n³r is largest for about the same light and field as r.", "An assumed error of 0.06 eV/Å² in the force constants could change the r in the largest n³r over the permittivity by about 0.04 pm/V."]}, "run_times": {"this_property": ["r²SCAN DFPT Raman tensors and χ⁽²⁾ with their ground state (12 atoms, 3×3×3 k-mesh, 5×5×5 k-mesh for the density and further k-points of its own for the field's response): 41 s on 16 vCPUs (Intel Xeon).", "r²SCAN DFPT Γ-point phonons, permittivity and Born charges with their ground state (12 atoms, 4×4×4 k-mesh, further k-points of its own for the field's response): 26 s on 16 vCPUs (Intel Xeon).", "Together these used 18 vCPU-minutes."]}}